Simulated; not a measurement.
{"formula": "HfZr2InN", "space_group": "P4/mmm", "property": "electric field gradients and quadrupole couplings", "method": {"name": "r²SCAN", "program": "dft", "known_error": "In our tests on 74 crystals, 83 quadrupole couplings of various elements lay typically 10% from the measured ones, and within 25% four times in five, though small ones can be far off."}, "notes": ["The gradients are for atoms at rest. Vzz is the tensor's principal value of largest size. A coupling is the size of eQVzz/h, for the isotope's tabulated quadrupole moment Q (Stone, IAEA, INDC(NDS)-0833, 2021).", "Spin–orbit coupling is left out, which can move the gradients at and beside Hf and In. In our tests it moved some heavy elements' by next to nothing, and Bi's in Bi₂Se₃ by over half."], "caution": "Some of these results are doubtful; see the notes after them.", "values": {"sites": {"Hf": {"Vzz_1e21_V_per_m2": -52.4, "asymmetry": 0.0, "isotope": "177Hf", "quadrupole_coupling_size_MHz": 4266, "highest_NQR_line_MHz": 914}, "Zr": {"Vzz_1e21_V_per_m2": -12.4, "asymmetry": 0.11, "isotope": "91Zr", "quadrupole_coupling_size_MHz": 52.7, "highest_NQR_line_MHz": 15.8}, "In": {"Vzz_1e21_V_per_m2": -2.07, "asymmetry": 0.0, "Vzz_axis": "along c", "isotope": "115In", "quadrupole_coupling_size_MHz": 38.6, "highest_NQR_line_MHz": 6.44}, "N": {"Vzz_1e21_V_per_m2": -2.63, "asymmetry": 0.0, "isotope": "14N", "quadrupole_coupling_size_MHz": 1.3, "highest_NQR_line_MHz": 0.976}}}, "structure": {"cell": {"a": 4.601, "c": 4.292}, "sites": [["Hf", "1a", 0, 0, 0], ["Zr", "2e", 0, 0.5, 0.5], ["In", "1c", 0.5, 0.5, 0], ["N", "1b", 0, 0, 0.5]], "relaxed_in": "r²SCAN", "starting_structure": "a calculated one from the Alexandria database"}, "ground_state": {"method": "r²SCAN", "program": "dft", "energy_above_hull_meV_per_atom": 100, "magnetic_order": "none"}, "notes_on_the_results": {"notes": ["By Löwdin's projections, In's p orbital along the axis of Vzz holds 0.88 electrons, and the two across it 0.87 each on average. These counts move charge from anions to cations, so they compare only between sites with like neighbours, and to about 0.03 electron. In our tests an imbalance of under 0.2 electron followed the gradient poorly.", "At Hf, Zr and N, a coarser mesh of k-points may change the gradient by up to a quarter, or by 0.04 × 10²¹ V/m² where it is small."]}, "run_times": {"this_property": ["r²SCAN single point with electric field gradients, 2 runs (5 atoms): 16 s (1,960 k-points) and 29 s (4,212 k-points) on 4 vCPUs (AMD EPYC).", "r²SCAN single point (5 atoms, 972 k-points): 22 s on 4 vCPUs (Intel Xeon).", "Together these used 4.5 vCPU-minutes."]}}